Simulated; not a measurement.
{"formula": "MgZn2CrN4", "space_group": "Pmn2_1", "property": "spin–orbit splittings at the band edges", "method": {"name": "r²SCAN with spin–orbit coupling", "program": "dft", "known_error": "In our tests on 11 semiconductors with no atom heavier than tellurium, r²SCAN's split-off energies were typically 5% under the measured ones (in Carrier and Wei, arXiv:cond-mat/0403409), while its gaps are usually too narrow, and its spin splittings have had only one test against measurement (Sakano et al., arXiv:1205.3005)."}, "notes": ["The bands, and so the gap, were made self-consistent with spin–orbit coupling, with no atom moved.", "Coordinates of k are in the reciprocal axes of the conventional cell.", "The remaining notes are on the crystal's structure and ground state.", "The gap in r²SCAN is typically 20 to 30% too narrow, by our tests."], "structure": {"cell": {"a": 6.428, "b": 5.511, "c": 5.2}, "sites": [["Mg", "2a", 0, 0.1554, 0], ["Zn", "4b", 0.2466, 0.3306, 0.4927], ["Cr", "2a", 0, 0.8231, 0.4938], ["N", "2a", 0, 0.1247, 0.5963], ["N", "2a", 0, 0.8127, 0.1623], ["N", "4b", 0.223, 0.6769, 0.6069]], "relaxed_in": "r²SCAN", "starting_structure": "a calculated one from the Alexandria database"}, "values": {"r²SCAN_gap_without_the_coupling_eV": 1.4, "r²SCAN_gap_with_the_coupling_eV": 1.4, "valence_top_at": "zone-boundary point k = (0, 0.5, 0)", "conduction_bottom_at": "zone-boundary point k = (0.5, 0, 0.5)", "valence_spin_splitting_meV": 0, "valence_spin_splitting_coefficient_α_eV_Å": "under 0.05", "conduction_spin_splitting_meV": 0}, "ground_state": {"method": "r²SCAN", "program": "dft", "energy_above_hull_meV_per_atom": 0, "magnetic_order": "none"}, "notes_on_the_results": {"notes": ["Without the coupling, neither edge is a threefold level that lies clear of the other bands, so no split-off energy is given.", "Spins at the valence edge: the band's two branches lie within 1 meV of each other. Near the zone-boundary point k = (0, 0.5, 0) they have no splitting that is linear in k, or one with a coefficient under 0.05 eV Å.", "Spins at the conduction edge: the band's two branches lie within 1 meV of each other. At the zone-boundary point k = (0.5, 0, 0.5) the level is fourfold, or nearly, so no one linear coefficient describes it."]}, "run_times": {"this_property": ["r²SCAN+SOC single point with band energies (16 atoms, 48 k-points, with a search for the band edges over many further k-points): 42 s on 16 vCPUs (AMD EPYC)."]}}